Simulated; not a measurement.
{"material": "HfRh₃ on CdTe(110)", "family": "metallic compounds on III–V and II–VI semiconductors", "design": {"semiconductor": "CdTe", "face": "(110)", "contact": "HfRh3"}, "name": "HfRh₃ on CdTe(110)", "semiconductor": "CdTe", "semiconductor_face": "(110)", "contact": "HfRh3", "contact_structure": "relaxed from COD 1537856", "contact_space_group": "Pm-3m", "spin": "none, so any magnetic order is left out", "terminating_element": null, "segregated_element": null, "method": "Periodic cells of alternating semiconductor and contact, each with two interfaces and its own orientation of the contact, which takes the strain. The learned potential PET-MAD chose each cell's endings and arrangement. Our DFT code then relaxed all but the semiconductor's middle in r²SCAN (PAW, 480 eV). A barrier joins r²SCAN's Fermi level to the bulk's HSE06 band edges through the electrostatic potential in that middle, with spin–orbit coupling in the valence edge. It and the interface energy are means of the cell's two interfaces. The interface energy is against the bulk semiconductor and the strained contact, whose strain energy is the learned potential's, at the chemical potentials given, which are in the middle of any range that is left free, and against the pure element for any added atoms. That with no reservoir has each cell at the potentials that favour it least, of those that the two crystals allow. A relaxation has settled once its forces are under 0.12 eV/Å and the next step promises under 0.03 eV, or once they are under 0.35 eV/Å and two steps have gained under 0.03 eV.", "check_against_measurements": {"summary": "This method failed its comparison with measurements on such contacts. Against 47 published barriers of cleanly laid contacts on III–V crystals, nearly all pure metals and two on an antimony-covered face, it was 0.30 eV off (root mean square), and 0.19 eV too low on average. The difference between two contacts on one crystal was 0.22 eV off, which is worse than the 0.17 eV of predicting none, though the difference between two semiconductors under one metal did beat that. These compounds, the ordered alloys and interface energies are unchecked. So these values are this method's, and aren't known to be a real contact's.", "properties": {}}, "notes": ["every interface is clean and at 0 K; the search lets the outer 3 to 4 Å of each crystal mix, which for a reactive metal can take up most or all of the contact, as that may be only 11 Å thick", "the search is short and can miss the lowest arrangement, and the barriers have no image lowering or band bending", "the k-mesh is shifted to leave out the zone's centre, so states at a band's very edge aren't sampled; a negative barrier means that the Fermi level lies in the band, and its size is rough", "VASP supplied the band edges' small steps from the k-mesh to the true extrema, and the spin–orbit shift", "the comparison with measurements above has no II–VI crystal; in a separate one, electron barriers on ZnS, ZnTe and CdTe were nearly 0.4 eV too low"], "caution": "Some of these results are doubtful; see the notes after them.", "electron_barrier_eV": 0.22, "hole_barrier_eV": 1.03, "hse06_band_gap_eV": 1.24, "interface_energy_J_per_m2": 0.68, "interface_energy_with_no_reservoir_J_per_m2": 1.35, "values_are": "means over the cells", "cells_without_a_result": 0, "barrier_standard_error_eV": 0.08, "barrier_standard_error_is": "from the 0.14 eV by which such a contact's cells usually scatter", "chemical_potentials_against_the_elements_eV": {"Cd": -0.57, "Te": -0.57, "Hf": -1.56, "Rh": -0.52}, "cells": [{"contact_face": "(100)", "contact_strains_percent": [2.6, -3.3], "area_angstrom2": 91.3, "formula": "Cd36Hf24Rh60Te39", "electron_barrier_eV": 0.11, "hole_barrier_eV": 1.14, "interface_energy_J_per_m2": 0.67, "rough_electron_barriers_at_the_semiconductors_upper_and_lower_faces_from_the_field_in_its_middle_eV": [0.3, -0.09], "k_mesh": [4, 2, 1], "largest_force_eV_per_angstrom": 0.08, "relaxation_settled": true, "thickest_mixed_layer_angstrom": 0.0, "contact_atoms": 84, "contact_atoms_over_3.6_angstrom_from_the_semiconductors": 60, "structure_from_the_learned_potential": {"lattice_angstrom": [[4.639, 6.561, 0.0], [-9.278, 6.561, 0.0], [3.429, 0.492, 43.301]], "species": ["Rh", "Rh", "Rh", "Rh", "Rh", "Rh", "Rh", "Rh", "Rh", "Rh", "Rh", "Rh", "Hf", "Hf", "Hf", "Hf", "Hf", "Hf", "Rh", "Rh", "Rh", "Rh", "Rh", "Rh", "Te", "Te", "Te", "Cd", "Cd", "Cd", "Cd", "Te", "Cd", "Te", "Te", "Cd", "Te", "Te", "Cd", "Te", "Cd", "Cd", "Te", "Te", "Te", "Cd", "Cd", "Cd", "Te", "Te", "Te", "Cd", "Cd", "Cd", "Te", "Te", "Te", "Cd", "Cd", "Cd", "Te", "Te", "Te", "Cd", "Cd", "Cd", "Te", "Te", "Te", "Cd", "Cd", "Cd", "Te", "Te", "Te", "Cd", "Cd", "Cd", "Te", "Te", "Te", "Cd", "Cd", "Cd", "Cd", "Te", "Cd", "Te", "Te", "Cd", "Cd", "Cd", "Cd", "Te", "Te", "Te", "Te", "Te", "Te", "Rh", "Rh", "Rh", "Rh", "Rh", "Rh", "Hf", "Hf", "Hf", "Hf", "Hf", "Hf", "Rh", "Rh", "Rh", "Rh", "Rh", "Rh", "Rh", "Rh", "Rh", "Rh", "Rh", "Rh", "Hf", "Hf", "Hf", "Hf", "Hf", "Hf", "Rh", "Rh", "Rh", "Rh", "Rh", "Rh", "Rh", "Rh", "Rh", "Rh", "Rh", "Rh", "Rh", "Rh", "Rh", "Rh", "Rh", "Rh", "Hf", "Hf", "Hf", "Hf", "Hf", "Hf", "Rh", "Rh", "Rh", "Rh", "Rh", "Rh"], "cartesian_positions_angstrom": [[-4.006, 6.724, -18.312], [-4.772, 12.207, -18.308], [-6.702, 6.186, -18.305], [-4.382, 9.465, -18.303], [-0.509, 1.825, -18.3], [-0.881, 4.556, -18.296], [-1.275, 7.288, -18.291], [1.816, 5.1, -18.296], [-7.077, 8.922, -18.299], [-3.599, 3.99, -18.288], [-1.667, 10.002, -18.261], [1.429, 7.841, -18.261], [-8.224, 7.322, -16.485], [-5.165, 5.085, -16.483], [0.289, 6.212, -16.472], [-2.869, 8.329, -16.472], [-5.948, 10.52, -16.469], [-2.034, 2.924, -16.445], [-3.304, 11.159, -16.291], [-2.443, 5.64, -16.261], [0.613, 3.511, -16.241], [3.046, 6.696, -16.245], [-0.109, 8.918, -16.23], [-5.484, 7.763, -16.218], [-1.842, 9.988, -14.358], [-7.101, 8.875, -14.264], [1.553, 7.853, -14.215], [-0.981, 4.793, -14.146], [-4.766, 12.26, -14.148], [-3.923, 6.507, -14.094], [-2.529, 3.002, -11.691], [-4.39, 5.174, -11.559], [-6.953, 9.831, -11.502], [-0.137, 4.641, -11.496], [-4.67, 11.519, -11.47], [-2.155, 10.251, -11.421], [-2.229, 8.343, -9.33], [2.202, 8.086, -9.308], [-0.12, 6.461, -9.269], [-6.925, 8.168, -9.252], [-0.018, 0.082, -9.163], [-4.509, 6.685, -9.163], [-4.599, 4.943, -6.961], [-4.637, 11.466, -6.948], [-0.043, 4.871, -6.952], [-2.279, 9.877, -6.91], [-6.966, 9.848, -6.931], [-2.35, 3.219, -6.981], [-2.32, 8.201, -4.639], [-6.959, 8.201, -4.639], [-2.32, 1.64, -4.639], [-4.639, 6.561, -4.639], [-9.278, 6.561, -4.639], [0.0, 6.561, -4.639], [-4.639, 4.92, -2.32], [-4.639, 11.481, -2.32], [0.0, 4.92, -2.32], [-2.32, 9.841, -2.32], [-6.959, 9.841, -2.32], [-2.32, 3.28, -2.32], [-2.32, 8.201, 0.0], [-6.959, 8.201, 0.0], [-2.32, 1.64, 0.0], [-4.639, 6.561, 0.0], [-9.278, 6.561, 0.0], [0.0, 6.561, 0.0], [-4.639, 4.92, 2.32], [-4.639, 11.481, 2.32], [0.0, 4.92, 2.32], [-2.32, 9.841, 2.32], [-6.959, 9.841, 2.32], [-2.32, 3.28, 2.32], [-2.32, 8.201, 4.639], [-6.959, 8.201, 4.639], [-2.32, 1.64, 4.639], [-4.639, 6.561, 4.639], [-9.278, 6.561, 4.639], [0.0, 6.561, 4.639], [-4.603, 4.948, 7.035], [-4.599, 11.458, 6.91], [-0.055, 4.962, 6.982], [-2.274, 9.793, 6.998], [-6.99, 9.931, 6.881], [-2.292, 3.199, 6.994], [-4.536, 7.124, 8.816], [2.288, 7.999, 9.3], [-4.548, 13.034, 9.328], [-6.996, 8.41, 9.307], [-2.183, 8.383, 9.5], [-0.172, 6.277, 9.614], [-1.5, 3.75, 10.67], [-3.46, 11.057, 10.857], [1.27, 3.956, 10.937], [-5.994, 6.114, 13.114], [0.209, 1.779, 13.116], [-0.554, 7.22, 13.137], [2.604, 5.103, 13.149], [-2.913, 3.948, 13.16], [-3.685, 9.352, 13.185], [-7.522, 7.228, 15.106], [0.992, 6.123, 15.112], [-1.328, 2.862, 15.117], [-4.44, 5.042, 15.121], [-2.104, 8.317, 15.126], [-5.198, 10.502, 15.127], [-1.714, 5.598, 15.247], [0.592, 8.849, 15.248], [1.375, 3.403, 15.252], [-2.495, 11.06, 15.253], [-4.839, 7.747, 15.262], [3.706, 6.708, 15.275], [-2.882, 3.946, 17.098], [2.536, 5.043, 17.102], [0.215, 1.764, 17.103], [-3.657, 9.409, 17.103], [-0.557, 7.223, 17.104], [-5.978, 6.13, 17.111], [-0.948, 9.957, 17.107], [-0.171, 4.493, 17.109], [-3.267, 6.677, 17.109], [2.144, 7.774, 17.111], [-6.364, 8.867, 17.112], [-4.039, 12.147, 17.113], [-1.723, 5.586, 19.095], [1.371, 3.406, 19.1], [-4.813, 7.776, 19.096], [0.597, 8.87, 19.096], [3.69, 6.683, 19.097], [-2.496, 11.051, 19.098], [-2.105, 8.317, 19.084], [0.987, 6.134, 19.088], [-5.199, 10.508, 19.087], [-4.425, 5.038, 19.086], [-1.333, 2.855, 19.086], [-7.519, 7.228, 19.088], [-3.266, 6.676, 21.057], [-0.173, 4.494, 21.058], [-6.361, 8.868, 21.056], [-0.945, 9.958, 21.056], [2.145, 7.772, 21.058], [-4.041, 12.15, 21.056], [-0.562, 7.227, 21.06], [2.536, 5.04, 21.06], [-3.654, 9.414, 21.056], [-2.877, 3.943, 21.059], [0.209, 1.764, 21.057], [-5.972, 6.133, 21.056], [-1.722, 5.582, 23.016], [1.371, 3.407, 23.011], [-4.822, 7.771, 23.006], [0.599, 8.867, 23.014], [3.691, 6.686, 23.017], [-2.492, 11.064, 23.005], [-2.112, 8.322, 23.026], [0.989, 6.133, 23.034], [-5.194, 10.508, 23.032], [-4.42, 5.033, 23.035], [-1.33, 2.853, 23.044], [-7.528, 7.238, 23.03]]}, "structure_relaxed_in_r2scan": {"lattice_angstrom": [[4.639, 6.561, 0.0], [-9.278, 6.561, 0.0], [3.428, 0.496, 43.291]], "species": ["Rh", "Rh", "Rh", "Rh", "Rh", "Rh", "Rh", "Rh", "Rh", "Rh", "Rh", "Rh", "Hf", "Hf", "Hf", "Hf", "Hf", "Hf", "Rh", "Rh", "Rh", "Rh", "Rh", "Rh", "Te", "Te", "Te", "Cd", "Cd", "Cd", "Cd", "Te", "Cd", "Te", "Te", "Cd", "Te", "Te", "Cd", "Te", "Cd", "Cd", "Te", "Te", "Te", "Cd", "Cd", "Cd", "Te", "Te", "Te", "Cd", "Cd", "Cd", "Te", "Te", "Te", "Cd", "Cd", "Cd", "Te", "Te", "Te", "Cd", "Cd", "Cd", "Te", "Te", "Te", "Cd", "Cd", "Cd", "Te", "Te", "Te", "Cd", "Cd", "Cd", "Te", "Te", "Te", "Cd", "Cd", "Cd", "Cd", "Te", "Cd", "Te", "Te", "Cd", "Cd", "Cd", "Cd", "Te", "Te", "Te", "Te", "Te", "Te", "Rh", "Rh", "Rh", "Rh", "Rh", "Rh", "Hf", "Hf", "Hf", "Hf", "Hf", "Hf", "Rh", "Rh", "Rh", "Rh", "Rh", "Rh", "Rh", "Rh", "Rh", "Rh", "Rh", "Rh", "Hf", "Hf", "Hf", "Hf", "Hf", "Hf", "Rh", "Rh", "Rh", "Rh", "Rh", "Rh", "Rh", "Rh", "Rh", "Rh", "Rh", "Rh", "Rh", "Rh", "Rh", "Rh", "Rh", "Rh", "Hf", "Hf", "Hf", "Hf", "Hf", "Hf", "Rh", "Rh", "Rh", "Rh", "Rh", "Rh"], "cartesian_positions_angstrom": [[-3.996, 6.717, -18.295], [-4.774, 12.206, -18.319], [-6.697, 6.182, -18.3], [-4.381, 9.458, -18.299], [-0.512, 1.826, -18.297], [-0.894, 4.56, -18.28], [-1.27, 7.295, -18.288], [1.809, 5.097, -18.296], [-7.075, 8.92, -18.259], [-3.607, 3.979, -18.283], [-1.668, 10.0, -18.229], [1.431, 7.837, -18.232], [-8.252, 7.286, -16.504], [-5.16, 5.088, -16.487], [0.283, 6.207, -16.483], [-2.871, 8.319, -16.475], [-5.929, 10.556, -16.483], [-2.027, 2.926, -16.447], [-3.301, 11.147, -16.267], [-2.44, 5.633, -16.261], [0.622, 3.508, -16.218], [3.038, 6.702, -16.215], [-0.105, 8.922, -16.173], [-5.494, 7.766, -16.188], [-1.846, 9.98, -14.361], [-7.107, 8.865, -14.295], [1.557, 7.842, -14.206], [-0.975, 4.797, -14.15], [-4.749, 12.259, -14.147], [-3.884, 6.499, -14.108], [-2.519, 2.989, -11.755], [-4.392, 5.175, -11.56], [-6.972, 9.816, -11.557], [-0.143, 4.639, -11.475], [-4.686, 11.512, -11.465], [-2.159, 10.259, -11.462], [-2.23, 8.346, -9.34], [2.206, 8.101, -9.303], [-0.111, 6.462, -9.284], [-6.925, 8.167, -9.259], [-0.026, 0.077, -9.183], [-4.508, 6.673, -9.185], [-4.601, 4.946, -6.95], [-4.637, 11.471, -6.94], [-0.038, 4.877, -6.942], [-2.285, 9.87, -6.94], [-6.966, 9.841, -6.962], [-2.347, 3.222, -7.0], [-2.32, 8.201, -4.639], [-6.959, 8.201, -4.639], [-2.32, 1.64, -4.639], [-4.639, 6.561, -4.639], [-9.278, 6.561, -4.639], [0.0, 6.561, -4.639], [-4.639, 4.92, -2.32], [-4.639, 11.481, -2.32], [0.0, 4.92, -2.32], [-2.32, 9.841, -2.32], [-6.959, 9.841, -2.32], [-2.32, 3.28, -2.32], [-2.32, 8.201, 0.0], [-6.959, 8.201, 0.0], [-2.32, 1.64, 0.0], [-4.639, 6.561, 0.0], [-9.278, 6.561, 0.0], [0.0, 6.561, 0.0], [-4.639, 4.92, 2.32], [-4.639, 11.481, 2.32], [0.0, 4.92, 2.32], [-2.32, 9.841, 2.32], [-6.959, 9.841, 2.32], [-2.32, 3.28, 2.32], [-2.32, 8.201, 4.639], [-6.959, 8.201, 4.639], [-2.32, 1.64, 4.639], [-4.639, 6.561, 4.639], [-9.278, 6.561, 4.639], [0.0, 6.561, 4.639], [-4.616, 4.943, 7.028], [-4.591, 11.455, 6.882], [-0.058, 4.943, 6.944], [-2.284, 9.764, 7.044], [-6.988, 9.94, 6.888], [-2.301, 3.182, 7.024], [-4.521, 7.113, 8.837], [2.291, 7.983, 9.307], [-4.53, 13.017, 9.309], [-6.976, 8.414, 9.274], [-2.157, 8.334, 9.502], [-0.16, 6.235, 9.594], [-1.475, 3.743, 10.692], [-3.475, 11.326, 11.139], [1.281, 3.878, 11.021], [-5.989, 6.118, 13.118], [0.199, 1.779, 13.115], [-0.551, 7.217, 13.149], [2.616, 5.14, 13.148], [-2.924, 3.939, 13.162], [-3.7, 9.311, 13.17], [-7.519, 7.232, 15.068], [0.993, 6.132, 15.086], [-1.331, 2.863, 15.078], [-4.452, 5.049, 15.086], [-2.104, 8.319, 15.092], [-5.202, 10.5, 15.089], [-1.72, 5.588, 15.258], [0.596, 8.855, 15.268], [1.376, 3.414, 15.262], [-2.51, 11.047, 15.254], [-4.834, 7.757, 15.29], [3.705, 6.705, 15.304], [-2.885, 3.948, 17.085], [2.536, 5.041, 17.091], [0.214, 1.768, 17.086], [-3.663, 9.415, 17.089], [-0.56, 7.224, 17.088], [-5.981, 6.13, 17.093], [-0.954, 9.957, 17.105], [-0.174, 4.496, 17.106], [-3.267, 6.678, 17.11], [2.142, 7.779, 17.117], [-6.368, 8.869, 17.112], [-4.036, 12.149, 17.113], [-1.722, 5.588, 19.102], [1.37, 3.405, 19.104], [-4.816, 7.772, 19.104], [0.594, 8.869, 19.103], [3.69, 6.68, 19.101], [-2.494, 11.055, 19.108], [-2.11, 8.322, 19.077], [0.982, 6.133, 19.081], [-5.199, 10.506, 19.084], [-4.426, 5.037, 19.079], [-1.336, 2.856, 19.078], [-7.522, 7.23, 19.08], [-3.268, 6.68, 21.057], [-0.177, 4.494, 21.059], [-6.361, 8.871, 21.058], [-0.948, 9.958, 21.058], [2.146, 7.776, 21.057], [-4.045, 12.151, 21.056], [-0.563, 7.228, 21.064], [2.531, 5.041, 21.064], [-3.655, 9.414, 21.064], [-2.883, 3.946, 21.059], [0.208, 1.764, 21.056], [-5.974, 6.133, 21.06], [-1.722, 5.579, 23.015], [1.368, 3.404, 23.017], [-4.817, 7.776, 23.011], [0.603, 8.868, 23.017], [3.69, 6.685, 23.017], [-2.497, 11.057, 23.006], [-2.105, 8.319, 23.034], [0.984, 6.134, 23.033], [-5.205, 10.511, 23.039], [-4.424, 5.036, 23.038], [-1.333, 2.854, 23.038], [-7.529, 7.236, 23.029]]}}, {"contact_face": "(110)", "contact_strains_percent": [2.6, 2.6], "area_angstrom2": 91.3, "formula": "Cd37Hf24Rh65Te41", "electron_barrier_eV": 0.22, "hole_barrier_eV": 1.02, "interface_energy_J_per_m2": 0.69, "k_mesh": [4, 2, 1], "largest_force_eV_per_angstrom": 0.113, "relaxation_settled": true, "thickest_mixed_layer_angstrom": 0.0, "contact_atoms": 89, "contact_atoms_over_3.6_angstrom_from_the_semiconductors": 58, "structure_from_the_learned_potential": {"lattice_angstrom": [[4.639, 6.561, 0.0], [-9.278, 6.561, 0.0], [5.949, -1.128, 44.637]], "species": ["Rh", "Hf", "Rh", "Rh", "Hf", "Rh", "Hf", "Hf", "Rh", "Rh", "Rh", "Rh", "Rh", "Rh", "Rh", "Rh", "Hf", "Hf", "Hf", "Hf", "Rh", "Rh", "Rh", "Rh", "Te", "Te", "Te", "Cd", "Te", "Cd", "Te", "Te", "Te", "Te", "Cd", "Cd", "Cd", "Cd", "Te", "Cd", "Te", "Te", "Cd", "Te", "Te", "Te", "Cd", "Cd", "Cd", "Te", "Te", "Te", "Cd", "Cd", "Cd", "Te", "Te", "Te", "Cd", "Cd", "Cd", "Te", "Te", "Te", "Cd", "Cd", "Cd", "Te", "Te", "Te", "Cd", "Cd", "Cd", "Te", "Te", "Te", "Cd", "Cd", "Cd", "Te", "Te", "Te", "Cd", "Cd", "Cd", "Cd", "Cd", "Te", "Te", "Te", "Cd", "Te", "Cd", "Cd", "Te", "Cd", "Te", "Cd", "Cd", "Te", "Te", "Rh", "Te", "Rh", "Rh", "Rh", "Rh", "Hf", "Hf", "Hf", "Hf", "Rh", "Rh", "Rh", "Rh", "Rh", "Rh", "Rh", "Rh", "Rh", "Hf", "Rh", "Rh", "Rh", "Hf", "Hf", "Hf", "Rh", "Rh", "Rh", "Rh", "Rh", "Rh", "Rh", "Rh", "Rh", "Rh", "Rh", "Rh", "Hf", "Hf", "Hf", "Hf", "Rh", "Rh", "Rh", "Rh", "Rh", "Rh", "Rh", "Rh", "Rh", "Rh", "Rh", "Rh", "Hf", "Hf", "Hf", "Hf", "Rh", "Rh", "Rh", "Rh", "Rh", "Rh", "Rh", "Rh"], "cartesian_positions_angstrom": [[-2.318, 2.391, -18.654], [2.337, 4.047, -18.657], [-4.63, 8.953, -18.637], [-6.949, 5.657, -18.636], [-0.011, 0.736, -18.611], [0.008, 5.68, -18.61], [-4.631, 4.027, -18.538], [-2.322, 7.318, -18.536], [-6.993, 8.112, -17.322], [0.032, 3.195, -17.312], [-2.317, 9.785, -17.206], [-2.274, 4.854, -17.215], [2.387, 6.458, -17.216], [0.06, 8.071, -17.177], [-4.647, 11.447, -17.194], [-4.668, 6.479, -17.137], [-4.712, 8.964, -16.105], [-7.036, 5.726, -16.095], [-2.201, 2.353, -16.085], [0.171, 5.539, -16.062], [2.304, 3.947, -15.948], [-4.647, 3.996, -15.746], [0.15, 0.924, -15.731], [-2.361, 7.389, -15.684], [-2.351, 4.948, -14.577], [0.066, 8.021, -14.452], [-2.487, 9.806, -14.39], [-5.253, 11.803, -14.353], [-7.13, 8.474, -14.225], [-4.747, 6.5, -14.182], [-1.418, 1.385, -13.486], [0.162, 5.15, -11.803], [-4.601, 5.094, -11.594], [-4.719, 11.314, -11.546], [2.148, 3.232, -11.463], [-2.093, 3.558, -11.402], [-2.246, 10.045, -11.309], [0.087, 6.509, -9.348], [-2.328, 1.726, -9.268], [4.52, 6.529, -9.305], [-2.243, 8.172, -9.248], [-7.041, 8.117, -9.241], [-4.63, 6.638, -9.218], [-4.632, 4.934, -6.957], [-4.66, 11.464, -6.972], [0.018, 4.949, -6.98], [-2.313, 9.858, -6.938], [-6.979, 9.831, -6.948], [-2.296, 3.314, -6.912], [-2.32, 8.201, -4.639], [-6.959, 8.201, -4.639], [-2.32, 1.64, -4.639], [-4.639, 6.561, -4.639], [-9.278, 6.561, -4.639], [0.0, 6.561, -4.639], [-4.639, 4.92, -2.32], [-4.639, 11.481, -2.32], [0.0, 4.92, -2.32], [-2.32, 9.841, -2.32], [-6.959, 9.841, -2.32], [-2.32, 3.28, -2.32], [-2.32, 8.201, 0.0], [-6.959, 8.201, 0.0], [-2.32, 1.64, 0.0], [-4.639, 6.561, 0.0], [-9.278, 6.561, 0.0], [0.0, 6.561, 0.0], [-4.639, 4.92, 2.32], [-4.639, 11.481, 2.32], [0.0, 4.92, 2.32], [-2.32, 9.841, 2.32], [-6.959, 9.841, 2.32], [-2.32, 3.28, 2.32], [-2.32, 8.201, 4.639], [-6.959, 8.201, 4.639], [-2.32, 1.64, 4.639], [-4.639, 6.561, 4.639], [-9.278, 6.561, 4.639], [0.0, 6.561, 4.639], [-4.618, 4.961, 7.053], [-4.666, 11.441, 6.963], [0.032, 4.896, 6.872], [-2.299, 9.862, 6.942], [-6.956, 9.764, 7.019], [-2.315, 3.337, 6.872], [-0.012, 6.719, 9.035], [-0.084, 0.006, 9.214], [-6.903, 8.003, 9.299], [-2.33, 1.704, 9.191], [-2.331, 8.292, 9.365], [-4.546, 6.45, 9.508], [0.343, 4.668, 10.89], [-2.206, 3.604, 11.253], [-2.204, 10.241, 11.405], [-4.537, 11.853, 11.811], [-7.019, 9.156, 11.871], [-4.451, 5.066, 12.112], [1.379, 5.318, 13.439], [-7.408, 6.663, 13.598], [-3.638, 8.863, 13.782], [-1.368, 2.334, 13.778], [-5.697, 10.41, 13.798], [-0.868, 6.908, 13.795], [1.303, 7.801, 15.095], [-1.016, 4.559, 15.129], [-5.658, 7.869, 15.165], [-3.321, 11.09, 15.23], [-3.45, 6.077, 15.255], [1.357, 2.87, 15.279], [3.678, 6.148, 15.295], [-0.948, 9.578, 15.325], [1.33, 5.347, 16.441], [-7.954, 6.992, 16.466], [-5.676, 5.396, 16.467], [-3.324, 3.718, 16.46], [-1.054, 7.028, 16.457], [-3.288, 8.589, 16.471], [-1.017, 2.088, 16.502], [-5.66, 10.295, 16.525], [-3.319, 6.181, 17.844], [1.3, 7.801, 17.838], [1.314, 2.908, 17.874], [-1.009, 9.454, 17.86], [3.627, 6.179, 17.877], [-0.992, 4.559, 17.846], [-5.643, 7.84, 17.872], [-3.344, 11.09, 17.891], [-7.967, 7.005, 19.214], [-3.32, 3.716, 19.202], [-5.644, 10.278, 19.244], [-0.996, 6.994, 19.2], [-5.645, 5.364, 19.211], [-1.014, 2.085, 19.21], [-3.328, 8.636, 19.209], [1.312, 5.362, 19.214], [-3.325, 11.101, 20.592], [1.313, 7.819, 20.573], [-5.647, 7.821, 20.585], [-1.005, 4.541, 20.573], [-1.005, 9.465, 20.592], [3.632, 6.19, 20.612], [-3.327, 6.181, 20.585], [1.306, 2.902, 20.613], [-5.641, 5.361, 21.941], [-1.004, 2.08, 21.956], [-3.325, 8.64, 21.94], [1.318, 5.36, 21.953], [-3.323, 3.722, 21.933], [-7.968, 7.003, 21.952], [-1.007, 7.0, 21.937], [-5.646, 10.284, 21.961], [-1.002, 9.461, 23.287], [3.634, 6.181, 23.339], [-3.324, 6.178, 23.296], [1.316, 2.901, 23.342], [1.316, 7.82, 23.282], [-3.33, 11.111, 23.292], [-1.0, 4.539, 23.28], [-5.656, 7.828, 23.287], [-3.312, 3.721, 24.662], [-7.984, 7.009, 24.712], [-1.008, 6.996, 24.647], [-5.656, 10.304, 24.696], [-0.987, 2.068, 24.7], [-5.649, 5.37, 24.665], [1.328, 5.356, 24.707], [-3.329, 8.642, 24.648]]}, "structure_relaxed_in_r2scan": {"lattice_angstrom": [[4.639, 6.561, 0.0], [-9.278, 6.561, 0.0], [5.941, -1.13, 44.648]], "species": ["Rh", "Hf", "Rh", "Rh", "Hf", "Rh", "Hf", "Hf", "Rh", "Rh", "Rh", "Rh", "Rh", "Rh", "Rh", "Rh", "Hf", "Hf", "Hf", "Hf", "Rh", "Rh", "Rh", "Rh", "Te", "Te", "Te", "Cd", "Te", "Cd", "Te", "Te", "Te", "Te", "Cd", "Cd", "Cd", "Cd", "Te", "Cd", "Te", "Te", "Cd", "Te", "Te", "Te", "Cd", "Cd", "Cd", "Te", "Te", "Te", "Cd", "Cd", "Cd", "Te", "Te", "Te", "Cd", "Cd", "Cd", "Te", "Te", "Te", "Cd", "Cd", "Cd", "Te", "Te", "Te", "Cd", "Cd", "Cd", "Te", "Te", "Te", "Cd", "Cd", "Cd", "Te", "Te", "Te", "Cd", "Cd", "Cd", "Cd", "Cd", "Te", "Te", "Te", "Cd", "Te", "Cd", "Cd", "Te", "Cd", "Te", "Cd", "Cd", "Te", "Te", "Rh", "Te", "Rh", "Rh", "Rh", "Rh", "Hf", "Hf", "Hf", "Hf", "Rh", "Rh", "Rh", "Rh", "Rh", "Rh", "Rh", "Rh", "Rh", "Hf", "Rh", "Rh", "Rh", "Hf", "Hf", "Hf", "Rh", "Rh", "Rh", "Rh", "Rh", "Rh", "Rh", "Rh", "Rh", "Rh", "Rh", "Rh", "Hf", "Hf", "Hf", "Hf", "Rh", "Rh", "Rh", "Rh", "Rh", "Rh", "Rh", "Rh", "Rh", "Rh", "Rh", "Rh", "Hf", "Hf", "Hf", "Hf", "Rh", "Rh", "Rh", "Rh", "Rh", "Rh", "Rh", "Rh"], "cartesian_positions_angstrom": [[-2.339, 2.407, -18.657], [2.336, 4.051, -18.699], [-4.633, 8.953, -18.637], [-6.941, 5.658, -18.643], [-0.005, 0.742, -18.656], [-0.013, 5.698, -18.627], [-4.633, 4.025, -18.572], [-2.325, 7.328, -18.577], [-6.986, 8.126, -17.283], [0.05, 3.184, -17.265], [-2.329, 9.785, -17.211], [-2.313, 4.865, -17.23], [2.401, 6.463, -17.211], [0.05, 8.093, -17.181], [-4.666, 11.448, -17.193], [-4.653, 6.484, -17.133], [-4.696, 8.973, -16.11], [-7.027, 5.718, -16.115], [-2.195, 2.361, -16.103], [0.151, 5.558, -16.096], [2.3, 4.01, -15.964], [-4.665, 3.987, -15.738], [0.084, 0.869, -15.769], [-2.326, 7.382, -15.706], [-2.348, 4.929, -14.594], [0.095, 8.007, -14.468], [-2.412, 9.826, -14.414], [-5.228, 11.777, -14.347], [-7.201, 8.485, -14.366], [-4.711, 6.498, -14.218], [-1.426, 1.391, -13.461], [0.128, 5.158, -11.751], [-4.572, 5.091, -11.58], [-4.714, 11.283, -11.525], [2.124, 3.265, -11.447], [-2.1, 3.507, -11.443], [-2.214, 10.059, -11.3], [0.087, 6.504, -9.318], [-2.326, 1.714, -9.249], [4.511, 6.508, -9.31], [-2.248, 8.166, -9.242], [-7.044, 8.097, -9.249], [-4.627, 6.619, -9.222], [-4.634, 4.931, -6.942], [-4.661, 11.458, -6.958], [0.02, 4.936, -6.954], [-2.317, 9.85, -6.954], [-6.978, 9.816, -6.972], [-2.298, 3.309, -6.924], [-2.32, 8.201, -4.639], [-6.959, 8.201, -4.639], [-2.32, 1.64, -4.639], [-4.639, 6.561, -4.639], [-9.278, 6.561, -4.639], [0.0, 6.561, -4.639], [-4.639, 4.92, -2.32], [-4.639, 11.481, -2.32], [0.0, 4.92, -2.32], [-2.32, 9.841, -2.32], [-6.959, 9.841, -2.32], [-2.32, 3.28, -2.32], [-2.32, 8.201, 0.0], [-6.959, 8.201, 0.0], [-2.32, 1.64, 0.0], [-4.639, 6.561, 0.0], [-9.278, 6.561, 0.0], [0.0, 6.561, 0.0], [-4.639, 4.92, 2.32], [-4.639, 11.481, 2.32], [0.0, 4.92, 2.32], [-2.32, 9.841, 2.32], [-6.959, 9.841, 2.32], [-2.32, 3.28, 2.32], [-2.32, 8.201, 4.639], [-6.959, 8.201, 4.639], [-2.32, 1.64, 4.639], [-4.639, 6.561, 4.639], [-9.278, 6.561, 4.639], [0.0, 6.561, 4.639], [-4.62, 4.955, 7.022], [-4.654, 11.452, 6.954], [0.036, 4.902, 6.865], [-2.3, 9.856, 6.955], [-6.946, 9.774, 7.026], [-2.311, 3.337, 6.886], [-0.006, 6.717, 9.054], [-0.061, 0.025, 9.219], [-6.876, 8.016, 9.283], [-2.32, 1.71, 9.186], [-2.328, 8.271, 9.336], [-4.544, 6.431, 9.489], [0.375, 4.652, 10.872], [-2.176, 3.628, 11.262], [-2.209, 10.233, 11.374], [-4.535, 11.832, 11.774], [-7.004, 9.085, 11.927], [-4.449, 5.045, 12.034], [1.374, 5.34, 13.448], [-7.406, 6.629, 13.618], [-3.663, 8.899, 13.803], [-1.344, 2.307, 13.816], [-5.687, 10.454, 13.796], [-0.878, 6.928, 13.803], [1.278, 7.821, 15.114], [-1.034, 4.572, 15.141], [-5.658, 7.878, 15.162], [-3.342, 11.099, 15.261], [-3.453, 6.083, 15.274], [1.356, 2.863, 15.294], [3.672, 6.17, 15.318], [-0.966, 9.585, 15.341], [1.322, 5.341, 16.413], [-7.958, 6.999, 16.468], [-5.687, 5.399, 16.442], [-3.32, 3.716, 16.418], [-1.033, 7.013, 16.463], [-3.308, 8.598, 16.459], [-1.034, 2.108, 16.508], [-5.672, 10.303, 16.526], [-3.325, 6.176, 17.854], [1.301, 7.802, 17.872], [1.299, 2.907, 17.889], [-1.015, 9.454, 17.869], [3.625, 6.191, 17.894], [-0.997, 4.558, 17.879], [-5.64, 7.837, 17.886], [-3.345, 11.081, 17.923], [-7.972, 7.01, 19.228], [-3.324, 3.719, 19.205], [-5.651, 10.278, 19.255], [-1.016, 7.005, 19.211], [-5.645, 5.362, 19.218], [-1.007, 2.08, 19.226], [-3.323, 8.627, 19.227], [1.308, 5.367, 19.211], [-3.329, 11.102, 20.59], [1.31, 7.82, 20.575], [-5.652, 7.822, 20.578], [-1.003, 4.537, 20.58], [-1.006, 9.467, 20.594], [3.631, 6.186, 20.62], [-3.33, 6.176, 20.591], [1.308, 2.901, 20.619], [-5.646, 5.365, 21.947], [-1.008, 2.079, 21.96], [-3.325, 8.637, 21.952], [1.32, 5.357, 21.952], [-3.325, 3.721, 21.937], [-7.971, 7.005, 21.962], [-1.006, 7.002, 21.938], [-5.643, 10.28, 21.964], [-1.006, 9.461, 23.294], [3.636, 6.182, 23.34], [-3.323, 6.176, 23.298], [1.313, 2.904, 23.34], [1.317, 7.811, 23.28], [-3.326, 11.105, 23.289], [-1.0, 4.545, 23.279], [-5.651, 7.824, 23.282], [-3.316, 3.716, 24.674], [-7.988, 7.013, 24.705], [-1.012, 7.002, 24.667], [-5.658, 10.3, 24.685], [-1.003, 2.083, 24.704], [-5.656, 5.377, 24.67], [1.312, 5.358, 24.706], [-3.337, 8.646, 24.665]]}}, {"contact_face": "(110)", "contact_strains_percent": [-3.3, -3.3], "area_angstrom2": 60.9, "formula": "Cd23Hf15Rh39Te28", "electron_barrier_eV": 0.32, "hole_barrier_eV": 0.92, "interface_energy_J_per_m2": 0.69, "rough_electron_barriers_at_the_semiconductors_upper_and_lower_faces_from_the_field_in_its_middle_eV": [0.2, 0.45], "k_mesh": [4, 4, 1], "largest_force_eV_per_angstrom": 0.106, "relaxation_settled": true, "thickest_mixed_layer_angstrom": 0.8, "contact_atoms": 54, "contact_atoms_over_3.6_angstrom_from_the_semiconductors": 33, "structure_from_the_learned_potential": {"lattice_angstrom": [[0.0, 6.561, 0.0], [-9.278, 0.0, 0.0], [-3.317, -2.049, 42.797]], "species": ["Hf", "Hf", "Hf", "Rh", "Rh", "Rh", "Rh", "Rh", "Rh", "Rh", "Rh", "Rh", "Hf", "Hf", "Hf", "Rh", "Rh", "Te", "Cd", "Te", "Te", "Te", "Te", "Cd", "Cd", "Te", "Cd", "Cd", "Te", "Te", "Te", "Cd", "Cd", "Te", "Te", "Cd", "Cd", "Te", "Te", "Cd", "Cd", "Te", "Te", "Cd", "Cd", "Te", "Te", "Cd", "Cd", "Te", "Te", "Cd", "Cd", "Te", "Te", "Cd", "Cd", "Cd", "Te", "Cd", "Te", "Cd", "Cd", "Te", "Te", "Te", "Te", "Rh", "Rh", "Te", "Rh", "Rh", "Hf", "Hf", "Hf", "Rh", "Rh", "Rh", "Rh", "Rh", "Rh", "Rh", "Rh", "Rh", "Hf", "Hf", "Hf", "Rh", "Rh", "Rh", "Rh", "Rh", "Rh", "Hf", "Hf", "Hf", "Rh", "Rh", "Rh", "Rh", "Rh", "Rh", "Rh", "Rh", "Rh"], "cartesian_positions_angstrom": [[-7.227, 5.878, -18.715], [-1.079, 3.673, -18.689], [-4.162, 1.486, -18.658], [-5.702, 3.692, -18.66], [-8.792, 1.496, -18.639], [-2.622, 5.852, -18.632], [-8.01, 3.683, -17.278], [-0.268, 5.889, -17.268], [-6.445, 1.469, -17.258], [-1.858, 1.49, -17.248], [-3.378, 3.666, -17.236], [-4.935, 5.872, -17.093], [-5.722, 3.654, -15.994], [-2.56, 5.854, -15.954], [-8.738, 1.475, -15.913], [-1.066, 3.644, -15.792], [-4.123, 1.538, -15.692], [-8.342, 5.125, -15.041], [-5.156, 6.069, -14.166], [-1.976, 1.816, -14.103], [-6.615, 1.912, -13.798], [-9.243, 5.101, -11.662], [-4.592, 4.9, -11.669], [-2.155, 3.369, -11.559], [-7.033, 3.436, -11.3], [-2.284, 1.665, -9.31], [-4.593, 0.044, -9.357], [-0.006, 6.506, -9.241], [-6.951, 1.603, -9.198], [-4.616, 4.962, -7.007], [0.005, 4.895, -6.925], [-2.33, 3.277, -6.958], [-6.915, 3.308, -6.926], [-2.32, 1.64, -4.639], [-6.959, 1.64, -4.639], [0.0, 0.0, -4.639], [-4.639, 0.0, -4.639], [0.0, 4.92, -2.32], [-4.639, 4.92, -2.32], [-6.959, 3.28, -2.32], [-2.32, 3.28, -2.32], [-6.959, 1.64, 0.0], [-2.32, 1.64, 0.0], [-4.639, 0.0, 0.0], [0.0, 0.0, 0.0], [-4.639, 4.92, 2.32], [0.0, 4.92, 2.32], [-2.32, 3.28, 2.32], [-6.959, 3.28, 2.32], [-2.32, 1.64, 4.639], [-6.959, 1.64, 4.639], [0.0, 0.0, 4.639], [-4.639, 0.0, 4.639], [-0.023, 4.883, 6.906], [-4.642, 4.966, 7.026], [-6.937, 3.301, 6.933], [-2.368, 3.271, 6.95], [-0.032, 0.003, 9.165], [-6.95, 1.598, 9.217], [-4.595, 6.588, 9.378], [-2.336, 1.696, 9.324], [-7.09, 3.362, 11.374], [-2.305, 3.527, 11.486], [-9.286, 5.082, 11.524], [-4.796, 4.998, 11.854], [-6.666, 1.711, 13.838], [-2.062, 1.773, 13.903], [-3.66, 3.904, 14.149], [-5.209, 6.062, 14.244], [-8.591, 5.215, 14.858], [-1.29, 3.734, 15.591], [-4.394, 1.668, 15.589], [-2.892, 5.965, 15.599], [-5.926, 3.953, 15.644], [-8.95, 1.576, 15.759], [-3.621, 3.815, 17.003], [-5.134, 6.059, 17.033], [-6.658, 1.64, 17.045], [-0.536, 5.999, 17.069], [-2.092, 1.603, 17.065], [-8.24, 3.81, 17.085], [-5.927, 3.846, 18.434], [-9.016, 1.618, 18.441], [-2.85, 5.984, 18.446], [-1.313, 3.79, 18.461], [-7.464, 6.022, 18.482], [-4.375, 1.648, 18.487], [-3.61, 3.814, 19.883], [-0.526, 5.991, 19.878], [-6.695, 1.64, 19.875], [-2.064, 1.619, 19.878], [-8.252, 3.82, 19.882], [-5.154, 6.005, 19.888], [-2.841, 5.999, 21.296], [-9.022, 1.634, 21.285], [-5.93, 3.819, 21.289], [-4.382, 1.627, 21.304], [-1.291, 3.814, 21.304], [-7.474, 6.006, 21.287], [-2.063, 1.628, 22.705], [-8.236, 3.82, 22.727], [-5.163, 5.994, 22.728], [-0.511, 6.012, 22.707], [-6.708, 1.627, 22.711], [-3.616, 3.814, 22.725]]}, "structure_relaxed_in_r2scan": {"lattice_angstrom": [[0.0, 6.561, 0.0], [-9.278, 0.0, 0.0], [-3.312, -2.056, 42.81]], "species": ["Hf", "Hf", "Hf", "Rh", "Rh", "Rh", "Rh", "Rh", "Rh", "Rh", "Rh", "Rh", "Hf", "Hf", "Hf", "Rh", "Rh", "Te", "Cd", "Te", "Te", "Te", "Te", "Cd", "Cd", "Te", "Cd", "Cd", "Te", "Te", "Te", "Cd", "Cd", "Te", "Te", "Cd", "Cd", "Te", "Te", "Cd", "Cd", "Te", "Te", "Cd", "Cd", "Te", "Te", "Cd", "Cd", "Te", "Te", "Cd", "Cd", "Te", "Te", "Cd", "Cd", "Cd", "Te", "Cd", "Te", "Cd", "Cd", "Te", "Te", "Te", "Te", "Rh", "Rh", "Te", "Rh", "Rh", "Hf", "Hf", "Hf", "Rh", "Rh", "Rh", "Rh", "Rh", "Rh", "Rh", "Rh", "Rh", "Hf", "Hf", "Hf", "Rh", "Rh", "Rh", "Rh", "Rh", "Rh", "Hf", "Hf", "Hf", "Rh", "Rh", "Rh", "Rh", "Rh", "Rh", "Rh", "Rh", "Rh"], "cartesian_positions_angstrom": [[-7.23, 5.889, -18.732], [-1.105, 3.667, -18.711], [-4.147, 1.503, -18.704], [-5.702, 3.709, -18.669], [-8.795, 1.506, -18.644], [-2.635, 5.858, -18.64], [-8.032, 3.692, -17.293], [-0.285, 5.862, -17.278], [-6.423, 1.471, -17.253], [-1.871, 1.503, -17.214], [-3.394, 3.666, -17.2], [-4.932, 5.908, -17.1], [-5.742, 3.692, -16.006], [-2.57, 5.856, -15.956], [-8.728, 1.477, -15.944], [-1.082, 3.667, -15.778], [-4.172, 1.568, -15.664], [-8.311, 5.124, -15.065], [-5.13, 6.049, -14.159], [-1.941, 1.765, -14.146], [-6.584, 1.918, -13.84], [-9.241, 5.085, -11.636], [-4.577, 4.895, -11.62], [-2.146, 3.351, -11.578], [-7.021, 3.439, -11.316], [-2.277, 1.656, -9.3], [-4.589, 0.039, -9.336], [-0.008, 6.492, -9.233], [-6.954, 1.592, -9.209], [-4.616, 4.949, -6.989], [0.008, 4.887, -6.911], [-2.328, 3.276, -6.965], [-6.918, 3.296, -6.943], [-2.32, 1.64, -4.639], [-6.959, 1.64, -4.639], [0.0, 0.0, -4.639], [-4.639, 0.0, -4.639], [0.0, 4.92, -2.32], [-4.639, 4.92, -2.32], [-6.959, 3.28, -2.32], [-2.32, 3.28, -2.32], [-6.959, 1.64, 0.0], [-2.32, 1.64, 0.0], [-4.639, 0.0, 0.0], [0.0, 0.0, 0.0], [-4.639, 4.92, 2.32], [0.0, 4.92, 2.32], [-2.32, 3.28, 2.32], [-6.959, 3.28, 2.32], [-2.32, 1.64, 4.639], [-6.959, 1.64, 4.639], [0.0, 0.0, 4.639], [-4.639, 0.0, 4.639], [-0.021, 4.882, 6.901], [-4.64, 4.958, 7.016], [-6.938, 3.296, 6.945], [-2.364, 3.268, 6.96], [-0.039, -0.007, 9.166], [-6.966, 1.603, 9.235], [-4.606, 6.59, 9.366], [-2.335, 1.695, 9.336], [-7.101, 3.393, 11.389], [-2.318, 3.54, 11.502], [-9.308, 5.096, 11.53], [-4.79, 5.01, 11.828], [-6.626, 1.688, 13.935], [-2.101, 1.761, 14.001], [-3.642, 3.902, 14.101], [-5.192, 6.043, 14.199], [-8.56, 5.217, 14.875], [-1.285, 3.76, 15.595], [-4.388, 1.679, 15.566], [-2.909, 5.94, 15.612], [-5.91, 3.987, 15.671], [-8.953, 1.579, 15.795], [-3.606, 3.799, 16.992], [-5.15, 6.085, 17.025], [-6.648, 1.646, 16.988], [-0.539, 5.974, 17.081], [-2.091, 1.604, 17.02], [-8.258, 3.82, 17.097], [-5.916, 3.861, 18.426], [-9.012, 1.62, 18.429], [-2.86, 5.98, 18.426], [-1.319, 3.783, 18.498], [-7.461, 6.025, 18.501], [-4.364, 1.656, 18.518], [-3.615, 3.817, 19.908], [-0.526, 6.001, 19.887], [-6.692, 1.645, 19.868], [-2.06, 1.605, 19.879], [-8.245, 3.81, 19.885], [-5.137, 6.001, 19.893], [-2.834, 5.996, 21.302], [-9.019, 1.633, 21.286], [-5.925, 3.815, 21.292], [-4.383, 1.623, 21.316], [-1.287, 3.814, 21.308], [-7.474, 5.998, 21.282], [-2.063, 1.624, 22.694], [-8.228, 3.818, 22.71], [-5.155, 5.988, 22.715], [-0.515, 6.02, 22.709], [-6.717, 1.63, 22.688], [-3.612, 3.82, 22.73]]}}], "notes_on_the_results": {"notes": ["in cells 2 and 3 the two interfaces together are rich in the semiconductor's anions, as the search could choose among a face's endings and add atoms; a real contact with fewer to draw on could have another barrier", "at electron barriers under 0.12 eV the Fermi level is inside r²SCAN's own conduction band, whose electrons may hold the barrier up", "the search could add or remove atoms at the chemical potentials given, as if from a reservoir, and the interface energy includes what that gained; had the two crystals been their only source, with pure elements left over, the same cells would give 1.35 J/m², or less if those elements reacted in turn", "the calculated gap is 0.2 to 0.4 eV narrower than the measured one"]}, "run_times": ["structure search with the learned potential PET-MAD, 3 runs (105 to 167 atoms): 673 to 1,152 s each on 16 vCPUs (AMD EPYC).", "r²SCAN relaxation in our DFT code, 2 runs (105 to 159 atoms): 177 to 529 s each on 16 vCPUs (AMD EPYC, Intel Xeon).", "r²SCAN single point in our DFT code (159 atoms): 706 s on 60 vCPUs (Intel Xeon).", "r²SCAN relaxation in our DFT code (167 atoms): 211 s on 60 vCPUs (AMD EPYC).", "r²SCAN single point in our DFT code (167 atoms): 175 s on 60 vCPUs (AMD EPYC).", "r²SCAN single point in our DFT code (105 atoms): 251 s on 16 vCPUs (AMD EPYC)."]}